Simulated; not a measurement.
{"stack_from_the_bottom_up": "ZrSi2(001) | about 7.5 Cl atoms per nm² | ZrSi2(001)", "subject": "The electrical resistance and the adhesion of a join that holds foreign atoms, such as an etch, a precursor or the air leaves, as at the floor of a via in a chip's wiring.", "series": ["Conductors on both sides of about 7.5 Cl atoms per nm² (what changes is the conductor)", "About 7.5 foreign atoms per nm² between two crystals of ZrSi2(001) (what changes is their element)"], "method": {"structure": "Plane-wave PAW r²SCAN in our DFT code, at 0 K, with a smooth cutoff centred on 450 eV and no spin–orbit coupling. The slab has 138 atoms and 82 Å², with vacuum beyond it and a dipole correction. Its crystals share one plane lattice, at which each bulk was relaxed along the normal. Each lead's outer planes keep that bulk's spacing, and the upper ones move as one block. The rest was relaxed with 10 k-points in the plane and 0.2 eV of Gaussian smearing, without spin.", "search": "The learned potentials PET-MAD-XS and PET-MAD proposed forms, in 1,845 relaxations and short anneals. Those varied each crystal's translation and twin, the foreign atoms' places, those of a compound's unlike atoms, and the number of each lead's atoms at its face (by whole formula units), which come from or go to its bulk. The first, independent searches ended 0.00, 0.20, 0.20 and 0.31 J/m² over PET-MAD's lowest, and others went on from their forms, so a lower one may well exist. r²SCAN relaxed 14 forms, and the lowest that kept both leads' crystals whole is given. The faces, their orientation and the repeat were chosen, and the foreign atoms were kept at the join and from forming a gas's molecules, so their loss wasn't tried.", "resistance": "Landauer transmission at zero bias between two semi-infinite perfect crystals, from plane-wave PAW DFT in our DFT code, in r²SCAN, PBEsol and LAK (the meta-GGA of Lebeda, Aschebrock and Kümmel), all on one structure. The junction's potential comes from a slab of 228 atoms, with about 15 Å or more of each crystal, k-points that span 38 Å or more, a Gaussian smearing of 0.1 eV and no search for lower electronic states. Each crystal's potential comes from a bulk run of its own. The plane waves fade out smoothly around 360 eV in r²SCAN, 390 eV in PBEsol and 570 eV in LAK. The conductance per area, G, is averaged over the electrons' energies at 300 K, with the atoms at rest, and is summed over 74 inequivalent k-points in r²SCAN, on a fixed mesh of 12×12. With G₁ and G₂ the perfect crystals' ballistic conductances, the specific resistance is 1/G − (1/G₁ + 1/G₂)/2, a formula that takes the arriving electrons' directions to be randomised. 1 fΩ m² is 10⁻¹⁵ Ω m².", "adhesion": "The work of separation is the least that was found for a cut at the join, with the foreign atoms free to take any place on either face, so a fast crack may need more. The leads' atoms only relax after each such move, though that can rebuild a face. None comes from or goes to the bulk on parting, so the faces keep any vacancies of the join. The potentials relaxed 690 partings, and r²SCAN their best 6. Those came from two independent searches, whose works agreed within 0.01 J/m². They tried other places for the foreign atoms only in cuts that ran among them or within about a plane of the nearest, though then from any depth, and only relaxed the other cuts. Each half keeps the stack's plane lattice, and was shaken and relaxed by r²SCAN, with no other search for reconstructions. The energies are single points with 22 k-points and 0.15 eV of smearing, extrapolated to none, each with a search for lower electronic states, which tries other magnetic orders in r²SCAN only. PBEsol and RPBE use r²SCAN's structures, scaled evenly to their own mean volume of the two leads."}, "checks_and_errors": {"resistance": "This method missed its lab check. On sharp joins of 27 pairs of elemental metals, the main method differed from the resistances measured in cold, mostly sputtered multilayers by a factor of 1.8 on average, with 16 too high, and several off by over threefold. A magnet counted by a quarter of the sum of its two spins' resistances. Without the 4 pairs that mix most in those samples the mean factor was 1.6. Where two pairs' measurements differ by over 75%, it ordered them rightly 83% of the time. Through a layer of h-BN it was many orders of magnitude under the one measurement, whose transferred sheet may not have been in clean contact. We found no usable measurement for a conducting liner, a residue or a compound's join. As a second code, SIESTA with TBtrans repeated 88 of our smaller junctions in PBEsol, on the same structures and by the same formula. Of those, 53 had a liner or residue, and 81 were drawn at random. It gave no result on 2 more. It hadn't finished 2 more. Our DFT code's whole resistance differed from SIESTA's by a median 1.9%, and by at most 17%.", "adhesion": "Works of adhesion missed our lab check, on 12 similar pairs, nearly all with Cu. Clean cells at 0 K differed from the measurements, most of which were made hot, by 99% of their size on average (10 too high).", "our_tests_of_these_stacks": "In 12 stacks, longer leads with refined k-points moved the resistance by under 4%, but by 9% through graphene. In eight, denser k-points moved the work by under 1%. The structure is far less sure. Nearly tied forms have differed twofold in resistance. In ten such joins a repeat of 1.6 to 2 times the area, with nearly the same amount, changed the resistance by a median 11% and by up to 33%. It changed the work by a median 11% and by up to 43%, except that the weakest join's doubled. Those changes include any misses of the searches. In 12 drawn at random, a search of twice the effort from another seed ended over 0.01 J/m² lower twice and higher twice, by up to 0.09 J/m² (about 4% of a typical work). ", "limits": "A join with foreign atoms is in the lowest form that was found with the conductors' faces free to rearrange, and not as a process would leave it. Leads of one conductor are aligned or twinned, so their clean join has no ordinary grain boundary and little or no resistance, whereas two conductors' has its own. The repeat is too small for wide islands. Semilocal functionals can make an oxide or a halide conduct too well."}, "layers_in_r²SCAN": {"lower ZrSi2": {"crystal": "C49", "surface_cells": 3, "principal_strains_in_the_plane_percent": [0.0, 0.0], "strain_along_the_normal_percent": 0.0}, "Cl": {"atoms": {"Cl": 6}, "atoms_per_nm2": 7.3, "range_of_their_heights_A": 1.29}, "upper ZrSi2": {"crystal": "C49", "surface_cells": 3, "principal_strains_in_the_plane_percent": [0.0, 0.0], "strain_along_the_normal_percent": 0.0, "least_angle_between_its_closest_rows_and_those_of_the_crystal_below_deg": 0}, "the_conductor's_atoms_at_the_join_beyond_two_perfect_faces": 6}, "resistance": {"by_method": {"r²SCAN": {"specific_resistance_fOhm_m2": 15.8, "conductance_per_fOhm_m2": 0.05413, "perfect_crystal's_ballistic_conductance_per_fOhm_m2": 0.371, "percent_of_channels_reflected": 85.4, "change_in_the_resistance_on_every_other_k_point_percent": 1.1}, "PBEsol": {"specific_resistance_fOhm_m2": 14.2, "conductance_per_fOhm_m2": 0.05958, "perfect_crystal's_ballistic_conductance_per_fOhm_m2": 0.381, "percent_of_channels_reflected": 84.4, "change_in_the_resistance_on_every_other_k_point_percent": 0.9}, "LAK": {"specific_resistance_fOhm_m2": 17.0, "conductance_per_fOhm_m2": 0.05078, "perfect_crystal's_ballistic_conductance_per_fOhm_m2": 0.372, "percent_of_channels_reflected": 86.3, "change_in_the_resistance_on_every_other_k_point_percent": 0.9}}, "range_across_methods_as_percent_of_their_mean": 18.2, "what_it_adds_to_a_via_of_10_by_10_nm_in_r²SCAN_ohm": 158}, "adhesion": {"the weakest cut": {"work_of_separation_J_m2": {"r²SCAN": 0.45, "PBEsol": 0.46, "RPBE": 0.18}, "Cl_atoms_on_each_half": {"lower": 0, "upper": 6}, "outer_layers_of_each_relaxed_half_ending_at_its_face": {"lower": "6 Si + 3 Zr / 6 Si + 3 Zr / 2 Si", "upper": "2 Si / 3 Cl + 2 Zr / 1 Cl / 2 Cl"}, "work_functions_of_the_parted_faces_in_r²SCAN_eV": {"lower half": 4.44, "upper half": 5.07}}}, "other_low_forms": [{"r²SCAN_energy_over_the_given_form_J_m2": 0.006, "r²SCAN_specific_resistance_fOhm_m2": 26.8, "doubts": ["Some of these results are doubtful; see the notes after them."], "notes_on_the_results": {"doubts": ["In r²SCAN: a crystal's potential in the slab strays from its bulk's by over 0.15 eV somewhere, so the slab may be too short."]}}, {"r²SCAN_energy_over_the_given_form_J_m2": 0.036, "r²SCAN_specific_resistance_fOhm_m2": 48.9, "doubts": ["Some of these results are doubtful; see the notes after them."], "notes_on_the_results": {"doubts": ["In r²SCAN: a crystal's potential in the slab strays from its bulk's by over 0.15 eV somewhere, so the slab may be too short."]}}], "with_copper_for_comparison": {"Cu(111) | about 7.5 Cl atoms per nm² | Cu(111)": {"specific_resistance_fOhm_m2": {"r²SCAN": 3.69, "PBEsol": 2.92, "LAK": 4.34}, "work_of_separation_J_m2": {"r²SCAN": 0.26, "PBEsol": 0.26}}}, "bonds_and_charges_in_r²SCAN": {"Cl": {"its_atoms": {"Cl": {"atoms": 6, "mean_bader_charge_e": -0.71}}, "their_neighbours": {"Cl-Si": {"shortest_A": 3.4}, "Cl-Cl": {"shortest_A": 3.54}, "Cl-Zr": {"shortest_A": 2.45, "within_2.96_A": {"for_each_atom": 2.0, "mean_A": 2.56}}}, "the_leads'_atoms_within_its_range_of_heights": {"Zr": {"atoms": 2, "mean_bader_charge_e": 1.9}}, "the_leads'_atoms_that_it_touches_beyond_that_range": {"Zr": {"atoms": 6, "mean_bader_charge_e": 1.56}}}, "the leads' deeper relaxed planes": {"lower ZrSi2": {"Si": {"atoms": 18, "mean_bader_charge_e": -0.74}, "Zr": {"atoms": 9, "mean_bader_charge_e": 1.46}}, "upper ZrSi2": {"Zr": {"atoms": 9, "mean_bader_charge_e": 1.46}, "Si": {"atoms": 18, "mean_bader_charge_e": -0.74}}}, "net_bader_charge_e_per_nm2": {"Cl": -5.1}}, "notes": ["From the bottom up, the repeat's layers of atoms around the Cl are 6 Si + 3 Zr / 2 Si / 3 Cl + 1 Zr / 3 Cl + 1 Zr / 2 Si / 6 Si + 3 Zr, with 1.0, 1.6, 1.2, 1.6 and 1.0 Å between their mean heights. The plane there that the fewest bonds between the leads' atoms cross has 6% as many as in the lower crystal, counting a bond as fading from 2.8 to 3.13 Å.", "On parting, 1 Zr of the leads moved by over 1 Å (up to 2.0), and the work includes whatever that rebuilding gains.", "In r²SCAN, PBEsol and LAK: a crystal's potential in the slab strays from its bulk's by over 0.15 eV somewhere, so the slab may be too short."], "structure": {"about": "The relaxed slab. Its first 27 atoms and its next 27 are perfect crystal, which the lower and the upper lead continue.", "cell_A": [[9.2654, 0.0, 0.0], [2.6603, 8.8753, 0.0], [0.0, 0.0, 42.0]], "atoms_A": [["Si", 10.204, 7.594, 10.166], ["Si", 3.141, 4.636, 10.166], ["Si", 5.342, 1.677, 10.166], ["Si", 8.811, 1.96, 10.166], ["Si", 4.408, 7.877, 10.166], ["Si", 6.609, 4.919, 10.166], ["Zr", 7.388, 7.797, 10.166], ["Zr", 9.59, 4.838, 10.166], ["Zr", 2.526, 1.88, 10.166], ["Si", 6.449, 0.202, 8.333], ["Si", 2.045, 6.119, 8.333], ["Si", 4.247, 3.161, 8.333], ["Si", 7.842, 5.836, 8.333], ["Si", 10.044, 2.878, 8.333], ["Si", 5.64, 8.795, 8.333], ["Zr", 0.0, 0.0, 8.333], ["Zr", 4.862, 5.917, 8.333], ["Zr", 7.064, 2.958, 8.333], ["Si", 10.204, 7.594, 6.5], ["Si", 3.141, 4.636, 6.5], ["Si", 5.342, 1.677, 6.5], ["Si", 8.811, 1.96, 6.5], ["Si", 4.408, 7.877, 6.5], ["Si", 6.609, 4.919, 6.5], ["Zr", 7.388, 7.797, 6.5], ["Zr", 9.59, 4.838, 6.5], ["Zr", 2.526, 1.88, 6.5], ["Zr", 7.37, 1.013, 31.349], ["Zr", 2.967, 6.93, 31.349], ["Zr", 5.169, 3.972, 31.349], ["Si", 5.947, 6.849, 31.349], ["Si", 8.149, 3.891, 31.349], ["Si", 1.085, 0.933, 31.349], ["Si", 4.554, 1.216, 31.349], ["Si", 9.416, 7.133, 31.349], ["Si", 2.352, 4.174, 31.349], ["Zr", 5.493, 8.81, 33.182], ["Zr", 7.695, 5.852, 33.182], ["Zr", 9.896, 2.893, 33.182], ["Si", 6.916, 2.974, 33.182], ["Si", 9.118, 0.015, 33.182], ["Si", 4.714, 5.932, 33.182], ["Si", 8.309, 8.608, 33.182], ["Si", 10.511, 5.649, 33.182], ["Si", 3.447, 2.691, 33.182], ["Zr", 7.37, 1.013, 35.015], ["Zr", 2.967, 6.93, 35.015], ["Zr", 5.169, 3.972, 35.015], ["Si", 5.947, 6.849, 35.015], ["Si", 8.149, 3.891, 35.015], ["Si", 1.085, 0.933, 35.015], ["Si", 4.554, 1.216, 35.015], ["Si", 9.416, 7.133, 35.015], ["Si", 2.352, 4.174, 35.015], ["Si", 10.167, 7.585, 17.392], ["Si", 3.045, 4.59, 17.427], ["Si", 5.288, 1.609, 17.471], ["Si", 8.914, 1.929, 17.63], ["Si", 4.678, 5.864, 18.568], ["Si", 4.44, 8.023, 17.642], ["Zr", 7.368, 7.747, 17.533], ["Zr", 9.517, 4.828, 17.497], ["Zr", 2.433, 1.828, 17.527], ["Si", 6.422, 0.193, 15.747], ["Si", 2.022, 6.102, 15.743], ["Si", 4.24, 3.146, 15.791], ["Si", 7.811, 5.831, 15.695], ["Si", 10.016, 2.882, 15.713], ["Si", 5.619, 8.745, 15.714], ["Zr", 2.661, 8.858, 15.696], ["Zr", 4.871, 5.921, 15.671], ["Zr", 7.072, 2.971, 15.672], ["Si", 10.196, 7.589, 13.815], ["Si", 3.134, 4.636, 13.821], ["Si", 5.344, 1.671, 13.832], ["Si", 8.826, 1.957, 13.862], ["Si", 4.419, 7.893, 13.843], ["Si", 6.622, 4.929, 13.843], ["Zr", 7.37, 7.795, 13.834], ["Zr", 9.577, 4.823, 13.833], ["Zr", 2.519, 1.867, 13.872], ["Si", 6.446, 0.203, 12.013], ["Si", 2.044, 6.116, 12.014], ["Si", 4.246, 3.157, 12.024], ["Si", 7.839, 5.836, 11.998], ["Si", 10.041, 2.873, 12.009], ["Si", 5.636, 8.796, 12.003], ["Zr", 0.008, 0.008, 12.011], ["Zr", 4.869, 5.924, 12.021], ["Zr", 7.076, 2.963, 12.026], ["Zr", 7.389, 1.062, 23.982], ["Zr", 3.059, 6.982, 23.988], ["Zr", 5.24, 3.982, 24.018], ["Si", 5.844, 6.88, 23.885], ["Si", 8.032, 3.784, 23.817], ["Si", 10.079, 2.945, 22.948], ["Si", 4.59, 1.225, 24.124], ["Si", 9.47, 7.2, 24.044], ["Si", 7.784, 5.949, 22.923], ["Zr", 5.491, 8.827, 25.819], ["Zr", 7.686, 5.839, 25.843], ["Zr", 9.887, 2.888, 25.845], ["Si", 6.947, 2.979, 25.82], ["Si", 9.139, 0.065, 25.801], ["Si", 4.741, 5.928, 25.803], ["Si", 8.335, 8.616, 25.769], ["Si", 10.517, 5.664, 25.725], ["Si", 3.471, 2.708, 25.773], ["Zr", 7.388, 1.014, 27.681], ["Zr", 2.973, 6.942, 27.644], ["Zr", 5.181, 3.987, 27.682], ["Si", 5.931, 6.853, 27.653], ["Si", 8.136, 3.88, 27.672], ["Si", 1.073, 0.917, 27.672], ["Si", 4.562, 1.221, 27.7], ["Si", 9.413, 7.139, 27.684], ["Si", 2.358, 4.173, 27.695], ["Zr", 5.484, 8.802, 29.504], ["Zr", 7.682, 5.847, 29.49], ["Zr", 9.889, 2.885, 29.494], ["Si", 6.918, 2.974, 29.517], ["Si", 9.122, 0.014, 29.512], ["Si", 4.717, 5.937, 29.506], ["Si", 8.312, 8.607, 29.502], ["Si", 10.512, 5.653, 29.491], ["Si", 3.449, 2.694, 29.501], ["Cl", 2.375, 1.848, 20.128], ["Cl", 7.638, 0.944, 21.32], ["Zr", 9.248, 2.56, 20.221], ["Si", 6.974, 2.861, 18.593], ["Zr", 5.51, 6.249, 21.294], ["Si", 6.726, 5.026, 17.698], ["Si", 1.052, 0.787, 23.873], ["Cl", 3.117, 6.961, 21.387], ["Cl", 5.097, 3.832, 21.401], ["Cl", 9.661, 4.978, 20.115], ["Si", 2.447, 4.219, 24.089], ["Cl", 7.119, 7.866, 20.195]]}, "run_times": ["r²SCAN relaxation of a bulk crystal, in our DFT code (6 atoms): 22 s on 16 vCPUs (AMD EPYC).", "r²SCAN relaxation of the bulk crystals on their common plane lattice, in our DFT code (6 atoms): 46 s on 16 vCPUs (Intel Xeon).", "search for the stack's forms with the learned potentials PET-MAD-XS and PET-MAD, 7 runs (132 to 138 atoms): 1,535 to 3,840 s each on 16 vCPUs (AMD EPYC).", "r²SCAN relaxation of the stack, in our DFT code, 12 runs (132 to 138 atoms): 531 to 1,352 s each on 16 vCPUs (AMD EPYC, Intel Xeon).", "r²SCAN single point of a strained bulk crystal, in our DFT code (6 atoms): 154 s on 16 vCPUs (Intel Xeon).", "r²SCAN relaxation of the stack, in our DFT code, 2 runs (141 atoms): 22 to 25 s each on one H100.", "r²SCAN single point, in our DFT code, 3 runs (138 atoms): 41 to 50 s each on one H100.", "search for the weakest cut with the learned potentials PET-MAD-XS and PET-MAD, 2 runs (138 atoms): 427 to 432 s each on 16 vCPUs (AMD EPYC).", "r²SCAN relaxation of one of the parted halves, in our DFT code, 12 runs (65 to 73 atoms): 60 to 231 s each on 16 vCPUs (AMD EPYC, Intel Xeon).", "r²SCAN single point, in our DFT code, 2 runs (65 to 73 atoms): 1,333 to 1,508 s each on 16 vCPUs (Intel Xeon).", "PBEsol relaxation of a bulk crystal, in our DFT code (6 atoms): 83 s on 16 vCPUs (Intel Xeon).", "PBEsol single point, in our DFT code, 2 runs (65 to 73 atoms): 152 to 238 s each on 16 vCPUs (AMD EPYC).", "RPBE relaxation of a bulk crystal, in our DFT code (6 atoms): 79 s on 16 vCPUs (Intel Xeon).", "RPBE single point, in our DFT code, 2 runs (65 to 73 atoms): 252 to 581 s each on 16 vCPUs (AMD EPYC, Intel Xeon).", "PBEsol single point, in our DFT code (138 atoms): 28 s on one H100.", "RPBE single point, in our DFT code (138 atoms): 32 s on one H100.", "r²SCAN transmission in our DFT code, 3 runs (228 atoms): 69 to 82 s each on one H100.", "PBEsol transmission in our DFT code (228 atoms): 72 s on one H100.", "LAK transmission in our DFT code (228 atoms): 132 s on one H100."]}